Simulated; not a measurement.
{"formula": "C3H7O2N", "space_group": "P-1", "property": "Bader charges", "method": {"name": "r²SCAN+rVV10, with Bader's analysis of the density", "program": "our DFT code", "known_error": "In our tests on over 100 crystals, our DFT code's and VASP's mean charges of an element differed by 0.01 e in the median, and by about 0.3 e at most, in perchlorates, where our DFT code's match a calculation with all the electrons."}, "notes": ["Sites are numbered by element in the order of the structure's list, and are given only where an element's atoms differ by 0.05 e or more.", "A Bader charge is not an oxidation state: in a salt it's usually smaller, and in an alloy it also counts how the atoms share the space.", "Our own script averages the atoms' charges, and gives any maximum of the density on a bond between two like atoms of a non-metal or metalloid to those atoms.", "The remaining notes are on the crystal's structure and ground state.", "In a crystal of molecules, the gap in r²SCAN+rVV10 was typically 35 to 45% narrower than by G₀W₀ in our tests."], "values": {"mean_charges_e": {"C": 0.87, "H": 0.17, "O": -1.23, "N": -1.33}, "charges_of_unlike_sites_e": {"C1": 2.17, "C2": 0.0, "C3": 0.43, "H1": 0.02, "H2": 0.03, "H3": 0.5, "H4": 0.05, "H5": 0.03, "H6": 0.07, "H7": 0.5, "O1": -1.16, "O2": -1.29}, "mean_basin_volumes_Å3": {"C": 7.1, "H": 5.6, "O": 15.6, "N": 17.1}}, "structure": {"cell": {"a": 4.925, "b": 7.042, "c": 7.027, "alpha": 79.57, "beta": 72.49, "gamma": 77.51}, "sites": [["C", "2i", 0.0402, 0.2712, 0.3417], ["C", "2i", 0.0755, 0.2159, 0.8589], ["C", "2i", 0.173, 0.4075, 0.7622], ["H", "2i", -0.082, 0.2315, 0.0049], ["H", "2i", -0.0228, 0.1606, 0.7647], ["H", "2i", 0.2655, 0.0134, 0.4296], ["H", "2i", 0.2744, 0.4622, 0.855], ["H", "2i", 0.2613, 0.1073, 0.8823], ["H", "2i", 0.3252, 0.3965, 0.6138], ["H", "2i", 0.4692, 0.2007, 0.3275], ["O", "2i", 0.0837, 0.4525, 0.2583], ["O", "2i", 0.2023, 0.7754, 0.5977], ["N", "2i", 0.2857, 0.1473, 0.3481]], "relaxed_in": "r²SCAN+rVV10", "starting_structure": "a measured one from the Crystallography Open Database"}, "ground_state": {"method": "r²SCAN+rVV10", "program": "our DFT code", "energy_above_hull_meV_per_atom": 107, "magnetic_order": "none"}, "notes_on_the_results": {"notes": ["The basins leave out 4% of the cell, where the density is under 0.001 electrons per bohr³.", "The remaining notes are on the crystal's structure and ground state.", "Its volume ends 13% smaller and its cell's c ends 9% shorter than in the measured structure from which it began. The calculation leaves out thermal and zero-point expansion.", "Another structure of this formula, a measured one (COD 4501605) in space group Pna2_1, made of separate C₃H₇O₂N molecules whose atoms are bonded differently, lies 32 meV per atom below the crystal."]}, "run_times": {"this_property": ["Our DFT code, r²SCAN+rVV10 single point with Bader charges (26 atoms, 192 k-points): 15 s on 16 vCPUs (AMD EPYC)."]}}